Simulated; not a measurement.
{"subject": "Diffusion of one Bi adatom on monolayer 1T-SnS₂", "series": ["Adatoms on monolayer 1T-SnS₂, in which the adatom changes", "Bi adatoms on free-standing monolayers, in which the monolayer changes"], "substrate": "The cell has Sn₁₆S₃₂ and one adatom, in 14.62 × 14.62 Å at 60°, and is 18.4 Å high. The sheet is free-standing, with no atom held, and its unstrained r²SCAN+rVV10 lattice constant is 3.655 Å. The clean slab was relaxed in each semilocal method, also from one random shake, which found nothing lower by over 0.02 eV.", "method": {"r²SCAN+rVV10": "Plane-wave PAW in the DFT code, with a cutoff of 450 eV (the middle of a smooth one), 2 × 2 k-points centred on Γ, Gaussian smearing of 0.01 eV extrapolated to zero, and a dipole correction. Spin is collinear, with a free moment. Each site and saddle is converged to 0.03 eV/Å on DFT's own forces, and each saddle's DFT curvature along its path is negative or nearly zero, unless a doubt says otherwise. Forces had an SCF tolerance of 1e-6 eV an atom, which is looser than the default. Each energy had the default, and the program's search for lower electronic states.", "rev-vdW-DF2": "Converged in the same way at its own lattice constant (+0.8%), with a cutoff of 420 eV. r²SCAN+rVV10's points didn't give its barriers, so it had a search of its own, from those paths.", "PBEsol": "Converged in the same way at its own lattice constant (-0.3%), with a cutoff of 420 eV. r²SCAN+rVV10's points didn't give its barriers, so it had a search of its own, from those paths.", "HSE06+D3(BJ)": "Single points on r²SCAN+rVV10's structures, at 420 eV, with the search for lower electronic states. D3 has its published weights, under which its coefficients can jump along a path, so the barriers are HSE06's without it. Only each route's highest saddle was repeated.", "search": "The learned potential PET-MAD-S v1.6.0 and then PET-OMat-S v1.0.0, corrected to this case's 55 r²SCAN+rVV10 points, proposed the structures. From 8 unlike places it found 3 sites and traced 4 paths between sites. Exchange with the surface's atoms isn't covered. Every energy here is DFT's, but which sites a saddle joins, and the stability of each point in other directions, rest on that corrected potential.", "left_out": "The energies have no zero-point or thermal part, and no spin–orbit coupling. The cell is neutral, and the surface has no defects but those named."}, "known_errors": ["Against 87 measured barriers on flat faces, mostly of metals, r²SCAN+rVV10's median error is 26% (0.08 eV), more often too high than too low, which misses our mark of 20%. Between cases that share an adatom or a substrate and differ by over 0.1 eV, it has the right order in 169 of 186 pairs, with a mean error of 47% of the mean difference. The measurements have errors too, and those of different laboratories sometimes differ severalfold. Only 9 of them aren't on metals (Ge(001), Si(001), TiO2(110), graphene), and there the median error is 31% (0.09 eV), or 26% in PBEsol.", "Against 26 measured adsorption energies of metal atoms, nearly all on metals, r²SCAN+rVV10's median error is 26% (0.53 eV; always guessing the measured median gives 15%), and it binds too strongly in 21. That misses our mark of 10%.", "A harder search from other starts, begun on another potential, was made for 10 random cases of this sort. It changed 1 of 8 barriers by over 0.03 eV (+0.03 eV), and 1 more had a value in only one of the searches. Rearranged structures are only met by chance, and it met one over 0.1 eV below the usual search's lowest in none of those cases. In one its lowest site was 0.4 eV (15%) higher.", "In 5 random cases on sheets, a wider cell changed barriers by a mean of 0.01 eV (2% of their mean size) and at most 0.02 eV, and adsorption energies by a mean of 0.03 eV (1% of their mean size) and at most 0.08 eV. In 1 case the larger cell gave no barrier."], "meanings": "An adsorption energy is from the clean slab and the free atom, and is negative where the atom binds. A barrier for hopping is the highest saddle on the lowest route that was found from the adatom's lowest site to a copy of it, less that site's energy. A structure counts as rearranged, and not as a site, if an atom of the slab has left its place, or if the adatom lies over 2 Å below where it would touch the slab from above (by covalent radii).", "doubts": ["Some of these results are doubtful; see the notes after them."], "energies_eV": {"barrier for hopping, in the easiest direction": {"rev-vdW-DF2": 0.438, "PBEsol": 0.523}, "adsorption energy": {"r²SCAN+rVV10": -0.855, "rev-vdW-DF2": -1.69, "PBEsol": -1.676, "HSE06+D3(BJ)": -1.098}}, "not_found": ["r²SCAN+rVV10 has no barrier for hopping in the easiest direction, as it didn't converge on a saddle at the top of the path."], "agreement_between_methods": ["The barrier for hopping spans 0.085 eV among these 2 methods, or 18% of their mean size.", "The adsorption energy spans 0.835 eV among these 4 methods, or 63% of their mean size.", "They agree on the sign of each energy that more than one of them gives."], "rates_per_second": {"about": "At 25, 100, 250 and 400 °C, for crossing one copy of that saddle from the site that its barrier counts from, by transition-state theory with no tunnelling or recrossing. The prefactors haven't been checked against measurements, and an error of 0.1 eV in a barrier changes a rate 49-fold at 25 °C and 5.6-fold at 400 °C.", "hopping, in the easiest direction": {"prefactor": "6.2e12, 7.8e12, 1.1e13, 1.4e13 (assumed to be kT/h, so these rates may be tenfold off or more)", "rev-vdW-DF2": "2.5e5, 9.4e6, 6.6e8, 7.4e9", "PBEsol": "9.0e3, 6.7e5, 1.0e8, 1.7e9", "fastest_over_slowest": "27, 14, 6.6, 4.3"}}, "sites_and_saddles_in_r²SCAN+rVV10": {"lowest site": {"place": "the site above Sn", "nearest_neighbours_A": "3 S at 2.67, 1 Sn at 2.86", "height_over_the_clean_slab's_outermost_atom_A": 0.85, "most_displaced_atom_of_the_slab": "S, by 0.56 Å", "adatom's_Bader_charge_e": 1.01, "adatom's_Hirshfeld_moment_muB": 0.0, "atoms_around_the_adatom_A": "Bi 0.00 0.00 0.00; S -2.26 1.30 -0.59; S 0.00 -2.61 -0.59; S 2.26 1.30 -0.59; Sn 0.00 0.00 -2.86; S 3.65 -2.11 -0.83; S 0.00 4.22 -0.83; S -3.65 -2.11 -0.83"}, "other site 1": {"energy_over_the_lowest_site_eV": 0.242, "place": "1.0 Å from the site above a chalcogen of the lower plane", "nearest_neighbours_A": "2 S at 2.55", "height_over_the_clean_slab's_outermost_atom_A": 1.86, "most_displaced_atom_of_the_slab": "Sn, by 0.22 Å", "adatom's_Bader_charge_e": 0.73, "adatom's_Hirshfeld_moment_muB": 0.0, "atoms_around_the_adatom_A": "Bi 0.00 0.00 0.00; S -0.86 1.56 -1.83; S 0.92 -1.53 -1.83; S -2.75 -1.59 -1.79; S 2.75 1.59 -1.93; Sn 1.00 0.58 -3.54"}}, "in_the_other_searches": {"rev-vdW-DF2": {"lowest site": {"place": "the site above Sn", "nearest_neighbours_A": "3 S at 2.69, 1 Sn at 2.90", "size_of_the_adatom's_moment_muB": 0.0}, "saddle of the easiest hop": {"place": "0.4 Å from the site above Sn", "nearest_neighbours_A": "1 S at 2.54, 1 S at 2.55, 1 S at 2.94", "size_of_the_adatom's_moment_muB": 0.19}}, "PBEsol": {"lowest site": {"place": "the site above Sn", "nearest_neighbours_A": "3 S at 2.67, 1 Sn at 2.86", "size_of_the_adatom's_moment_muB": 0.0}, "saddle of the easiest hop": {"place": "0.3 Å from the site above Sn", "nearest_neighbours_A": "2 S at 2.52, 1 S at 2.82", "size_of_the_adatom's_moment_muB": 0.0}}}, "clean_surface": {"band_edges_on_a_Γ_centred_3x3_mesh_from_the_vacuum_eV": {"r²SCAN+rVV10": [-7.12, -5.16], "HSE06+D3(BJ)": [-7.41, -4.94]}, "the_same_at_the_k_points_of_the_adatom's_runs,_which_can_miss_the_edges": {"r²SCAN+rVV10": [-7.12, -5.16], "HSE06+D3(BJ)": [-7.41, -4.94]}}, "free_atom": {"moment_muB": {"r²SCAN+rVV10": 3.0, "rev-vdW-DF2": 3.0, "PBEsol": 3.0, "HSE06+D3(BJ)": 3.0}}, "notes_on_the_results": {"doubts": ["In r²SCAN+rVV10 the lowest site and other site 1 have partly filled or nearly touching levels, so the energy and moment there may depend on the cell and the k-mesh, and no polaron was sought.", "For the lowest site, the program warned in HSE06+D3(BJ) of excitonic instability.", "In HSE06+D3(BJ) the lowest site has partly filled or nearly touching levels, so the energy and moment there may depend on the cell and the k-mesh, and no polaron was sought."]}, "run_times": ["r²SCAN+rVV10 scan of a sheet's lattice constant in the DFT code (3 atoms): 14 s on 8 vCPUs (AMD EPYC).", "r²SCAN+rVV10 relaxation of a clean slab (48 atoms): 58 s on 16 vCPUs (AMD EPYC).", "search for sites and paths on the learned potential PET-MAD-S v1.6.0 (49 atoms): 69 s on 8 vCPUs (Intel Xeon).", "r²SCAN+rVV10 single points that steer the search in the DFT code, 8 runs (49 atoms): 12 to 27 s each on one H100.", "search for sites and paths on the learned potential PET-OMat-S v1.0.0, corrected to the DFT points so far, 12 runs (49 atoms): 86 to 553 s each on 8 vCPUs (AMD EPYC, Intel Xeon).", "r²SCAN+rVV10 points that settle a minimum, and its search for lower states, in the DFT code, 2 runs (49 atoms): 30 to 40 s each on one H100.", "r²SCAN+rVV10 points that settle a saddle, and its search for lower states, in the DFT code, 3 runs (49 atoms): 103 to 159 s each on one H100.", "r²SCAN+rVV10 single point of a clean slab, with the search for lower states, in the DFT code (48 atoms): 44 s on 16 vCPUs (AMD EPYC).", "r²SCAN+rVV10 states of a free atom in the DFT code (1 atoms): 44 s on 8 vCPUs (AMD EPYC).", "r²SCAN+rVV10 single point of a clean slab, for its band edges, in the DFT code (48 atoms): 8 s on one H200.", "rev-vdW-DF2 scan of a sheet's lattice constant in the DFT code (3 atoms): 21 s on 8 vCPUs (AMD EPYC).", "rev-vdW-DF2 relaxation of a clean slab, 2 runs (48 atoms): 14 to 67 s each on 16 vCPUs (AMD EPYC).", "rev-vdW-DF2 single point of a clean slab, with the search for lower states, in the DFT code (48 atoms): 38 s on 16 vCPUs (AMD EPYC).", "rev-vdW-DF2 states of a free atom in the DFT code (1 atoms): 22 s on 8 vCPUs (AMD EPYC).", "rev-vdW-DF2 points that settle a minimum, and its search for lower states, in the DFT code (49 atoms): 24 s on one H100.", "rev-vdW-DF2 single points that steer the search in the DFT code, 5 runs (49 atoms): 13 to 23 s each on one H100.", "rev-vdW-DF2 points that settle a saddle, and its search for lower states, in the DFT code, 3 runs (49 atoms): 31 to 49 s each on one H100.", "PBEsol scan of a sheet's lattice constant in the DFT code (3 atoms): 15 s on 8 vCPUs (AMD EPYC).", "PBEsol relaxation of a clean slab, 2 runs (48 atoms): 8 to 37 s each on 16 vCPUs (AMD EPYC).", "PBEsol single point of a clean slab, with the search for lower states, in the DFT code (48 atoms): 32 s on 16 vCPUs (AMD EPYC).", "PBEsol states of a free atom in the DFT code (1 atoms): 13 s on 8 vCPUs (AMD EPYC).", "PBEsol points that settle a minimum, and its search for lower states, in the DFT code, 2 runs (49 atoms): 20 to 24 s each on one H100.", "PBEsol single points that steer the search in the DFT code, 4 runs (49 atoms): 14 to 17 s each on one H100.", "PBEsol points that settle a saddle, and its search for lower states, in the DFT code, 2 runs (49 atoms): 27 to 46 s each on one H100.", "HSE06+D3(BJ) single point of a clean slab, with the search for lower states, in the DFT code (48 atoms): 22 s on one H200.", "HSE06+D3(BJ) states of a free atom in the DFT code (1 atoms): 27 s on 8 vCPUs (AMD EPYC).", "HSE06+D3(BJ) single point of a clean slab, for its band edges, in the DFT code (48 atoms): 8 s on one H200.", "HSE06+D3(BJ) single points, with the search for lower states, in the DFT code (49 atoms): 26 s on one H100."]}